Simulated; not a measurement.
{"formula": "TaNiZn", "space_group": "P-62m", "property": "Bader charges", "method": {"name": "r²SCAN, with Bader's analysis of the density", "program": "our DFT code", "known_error": "In our tests on over 100 crystals, our DFT code's and VASP's mean charges of an element differed by 0.01 e in the median, and by about 0.3 e at most, in perchlorates, where our DFT code's match a calculation with all the electrons."}, "notes": ["Sites are numbered by element in the order of the structure's list, and are given only where an element's atoms differ by 0.05 e or more.", "A Bader charge is not an oxidation state: in a salt it's usually smaller, and in an alloy it also counts how the atoms share the space.", "Our own script averages the atoms' charges, and gives any maximum of the density on a bond between two like atoms of a non-metal or metalloid to those atoms.", "Electrons between the atoms, as in an electride, count as an atom's unless the density has a maximum there.", "The values leave out spin–orbit coupling."], "values": {"mean_charges_e": {"Ta": 0.98, "Ni": -0.78, "Zn": -0.2}, "charges_of_unlike_sites_e": {"Ni1": -0.6, "Ni2": -0.88}, "mean_basin_volumes_Å3": {"Ta": 14.5, "Ni": 13.6, "Zn": 12.9}}, "structure": {"cell": {"a": 7.142, "c": 2.787}, "sites": [["Ta", "3f", 0.3754, 0, 0], ["Ni", "1a", 0, 0, 0], ["Ni", "2d", "1/3", "2/3", 0.5], ["Zn", "3g", 0.7124, 0, 0.5]], "relaxed_in": "r²SCAN", "starting_structure": "a calculated one from the Alexandria database"}, "ground_state": {"method": "r²SCAN", "program": "our DFT code", "energy_above_hull_meV_per_atom": 49, "magnetic_order": "none"}, "run_times": {"this_property": ["Our DFT code, r²SCAN single point with Bader charges (9 atoms, 882 k-points): 46 s on 4 vCPUs (AMD EPYC)."]}}